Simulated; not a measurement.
{"material": "Zr₃In on GaN(000-1)", "family": "contacts to nitride semiconductors", "design": {"semiconductor": "GaN", "face": "(000-1)", "contact": "Zr3In"}, "name": "Zr₃In on GaN(000-1)", "semiconductor": "GaN", "semiconductor_face": "(000-1)", "contact": "Zr3In", "contact_structure": "relaxed from COD 1539279", "contact_space_group": "Pm-3m", "spin": "none, so any magnetic order is left out", "terminating_element": null, "segregated_element": null, "method": "Periodic cells of alternating semiconductor and contact, each with two interfaces and its own orientation of the contact, which takes the strain. The learned potential PET-MAD chose each cell's endings and arrangement. Our DFT code then relaxed all but the semiconductor's middle in r²SCAN (PAW, 480 eV). A barrier joins r²SCAN's Fermi level to the bulk's HSE06 band edges through the electrostatic potential in that middle, with spin–orbit coupling in the valence edge. It is the named face's, and the interface energy is the mean of that face's and the opposite one's. The interface energy is against the bulk semiconductor and the strained contact, whose strain energy is the learned potential's, at the chemical potentials given, which are in the middle of any range that is left free, and against the pure element for any added atoms. That with no reservoir has each cell at the potentials that favour it least, of those that the two crystals allow. A relaxation has settled once its forces are under 0.12 eV/Å and the next step promises under 0.03 eV, or once they are under 0.35 eV/Å and two steps have gained under 0.03 eV.", "check_against_measurements": {"summary": "This method failed its comparison with measurements on such contacts. Against published electron barriers of 13 contacts on GaN and AlN, it was 1.16 eV off (root mean square), though studies of n-type and p-type layers differ by more than that among themselves. Within one study, the difference between two contacts was 1.00 eV off, which is worse than the 0.42 eV of predicting none. AlGaN₂, BN, most compounds and interface energies are unchecked. That comparison came before the search was made to favour stoichiometric faces, and a rerun of most of its cases was still worse than predicting none. The calculated gaps of GaN and AlN are 3.15 and 5.61 eV, against a measured 3.43 (Liu et al., MRS Proceedings) and 6.02 (Physical Review B 82, 075208, 2010). So these values are this method's, and aren't known to be a real contact's.", "properties": {}}, "notes": ["on this polar face the barrier is rough, as the potential's slope in the semiconductor's middle is followed in a straight line to the face", "every interface is clean and at 0 K; the search lets the outer 3 to 4 Å of each crystal mix, which for a reactive metal can take up most or all of the contact, as that may be only 11 Å thick", "the search is short and can miss the lowest arrangement, and the barriers have no image lowering or band bending", "the k-mesh is shifted to leave out the zone's centre, so states at a band's very edge aren't sampled; a negative barrier means that the Fermi level lies in the band, and its size is rough", "VASP supplied the band edges' small steps from the k-mesh to the true extrema, and the spin–orbit shift", "in choosing the cells, any more or less N than a stoichiometric face has was priced at whichever end of the semiconductor's range of chemical potentials favours it least", "the search could add or remove outer atoms, so the element that meets the contact needn't be the one that usually ends this face"], "caution": "Some of these results are doubtful; see the notes after them.", "electron_barrier_eV": 0.1, "hole_barrier_eV": 3.05, "hse06_band_gap_eV": 3.15, "interface_energy_J_per_m2": -0.07, "interface_energy_with_no_reservoir_J_per_m2": 0.71, "values_are": "means over the cells", "cells_without_a_result": 0, "barrier_standard_error_eV": 0.27, "barrier_standard_error_is": "from the 0.27 eV by which such a contact's cells usually scatter", "chemical_potentials_against_the_elements_eV": {"Ga": -0.65, "N": -0.65, "Zr": -0.2, "In": -0.61}, "cells": [{"contact_face": "(111)", "contact_strains_percent": [1.0, 1.0], "area_angstrom2": 35.2, "formula": "Ga33In5N37Zr19", "electron_barrier_eV": 0.1, "hole_barrier_eV": 3.05, "interface_energy_J_per_m2": -0.07, "rough_electron_barrier_at_the_opposite_face_eV": -0.2, "depth_of_the_deepest_atom_whose_bonding_differs_from_the_bulks_angstrom": 5.5, "k_mesh": [6, 6, 1], "largest_force_eV_per_angstrom": 0.163, "relaxation_settled": true, "thickest_mixed_layer_angstrom": 1.4, "contact_atoms": 24, "contact_atoms_over_3.6_angstrom_from_the_semiconductors": 12, "structure_from_the_learned_potential": {"lattice_angstrom": [[6.377, 0.0, 0.0], [3.188, 5.523, 0.0], [0.64, -1.507, 38.454]], "species": ["Zr", "Zr", "Zr", "In", "In", "Zr", "Zr", "Zr", "N", "N", "N", "N", "Zr", "Ga", "N", "N", "N", "Ga", "Ga", "Ga", "N", "Ga", "Ga", "Ga", "Ga", "N", "N", "N", "N", "Ga", "Ga", "Ga", "Ga", "N", "N", "N", "N", "Ga", "Ga", "Ga", "Ga", "N", "N", "N", "N", "Ga", "Ga", "Ga", "Ga", "N", "N", "N", "N", "Ga", "Ga", "Ga", "Ga", "N", "N", "N", "N", "Ga", "Ga", "Ga", "Ga", "N", "N", "N", "N", "Ga", "Ga", "Ga", "Ga", "N", "N", "N", "N", "Zr", "Zr", "Zr", "Ga", "N", "Zr", "Zr", "In", "Zr", "In", "Zr", "Zr", "Zr", "In", "Zr", "Zr", "Zr"], "cartesian_positions_angstrom": [[1.038, 2.447, -15.724], [4.084, 2.46, -15.716], [2.57, 5.083, -15.719], [5.761, 5.171, -15.393], [5.755, 1.489, -13.503], [7.378, 4.251, -12.652], [2.59, 1.504, -12.64], [4.152, 4.24, -12.565], [4.267, 0.618, -11.887], [5.784, 3.258, -11.826], [0.932, 0.618, -11.822], [2.541, 3.311, -11.6], [5.862, 1.546, -10.478], [2.472, 3.274, -9.528], [4.151, 2.311, -9.183], [7.187, 2.316, -8.897], [5.671, -0.317, -9.18], [4.021, 0.483, -8.574], [5.571, 3.152, -7.922], [0.727, 0.496, -7.918], [5.823, 5.207, -7.63], [-0.032, 0.058, -5.644], [1.631, 2.782, -5.168], [3.126, -0.035, -5.61], [4.818, 2.703, -5.647], [4.721, 0.885, -4.916], [6.386, 3.684, -4.873], [1.601, 0.926, -4.87], [3.242, 3.711, -4.931], [4.783, 0.92, -2.917], [6.377, 3.682, -2.917], [1.594, 0.92, -2.917], [3.188, 3.682, -2.917], [0.0, 0.0, -2.277], [1.594, 2.761, -2.277], [3.188, 0.0, -2.277], [4.783, 2.761, -2.277], [0.0, 0.0, -0.32], [1.594, 2.761, -0.32], [3.188, 0.0, -0.32], [4.783, 2.761, -0.32], [4.783, 0.92, 0.32], [6.377, 3.682, 0.32], [1.594, 0.92, 0.32], [3.188, 3.682, 0.32], [4.783, 0.92, 2.277], [6.377, 3.682, 2.277], [1.594, 0.92, 2.277], [3.188, 3.682, 2.277], [0.0, 0.0, 2.917], [1.594, 2.761, 2.917], [3.188, 0.0, 2.917], [4.783, 2.761, 2.917], [0.001, 0.004, 4.862], [1.592, 2.767, 4.856], [3.19, 0.0, 4.856], [4.787, 2.766, 4.856], [4.777, 0.927, 5.511], [6.377, 3.685, 5.538], [1.601, 0.927, 5.508], [3.189, 3.677, 5.509], [3.19, 3.672, 7.435], [1.607, 0.932, 7.434], [4.772, 0.931, 7.438], [6.375, 3.688, 7.479], [3.191, 5.525, 8.018], [1.597, 2.764, 8.141], [3.187, 0.009, 8.145], [4.778, 2.764, 8.145], [6.374, 0.009, 9.9], [1.634, 2.746, 10.061], [4.732, 2.739, 10.068], [3.186, 0.067, 10.069], [4.856, 0.883, 10.733], [1.52, 0.896, 10.756], [3.18, 3.769, 10.756], [6.372, 3.691, 10.842], [4.72, 4.639, 12.422], [7.912, 4.62, 12.495], [6.336, 1.881, 12.495], [3.475, 1.675, 13.038], [1.737, 2.679, 13.547], [3.111, 3.662, 15.042], [1.574, 1.0, 15.045], [6.225, 3.769, 15.12], [4.86, 0.873, 15.268], [3.26, 5.481, 17.708], [4.829, 2.719, 17.727], [1.603, 2.758, 17.636], [6.436, 5.499, 17.728], [3.202, 1.826, 20.211], [7.977, 4.574, 20.289], [4.844, 4.56, 20.306], [6.398, 1.849, 20.29]]}, "structure_relaxed_in_r2scan": {"lattice_angstrom": [[6.377, 0.0, 0.0], [3.188, 5.523, 0.0], [0.732, -1.375, 38.382]], "species": ["Zr", "Zr", "Zr", "In", "In", "Zr", "Zr", "Zr", "N", "N", "N", "N", "Zr", "Ga", "N", "N", "N", "Ga", "Ga", "Ga", "N", "Ga", "Ga", "Ga", "Ga", "N", "N", "N", "N", "Ga", "Ga", "Ga", "Ga", "N", "N", "N", "N", "Ga", "Ga", "Ga", "Ga", "N", "N", "N", "N", "Ga", "Ga", "Ga", "Ga", "N", "N", "N", "N", "Ga", "Ga", "Ga", "Ga", "N", "N", "N", "N", "Ga", "Ga", "Ga", "Ga", "N", "N", "N", "N", "Ga", "Ga", "Ga", "Ga", "N", "N", "N", "N", "Zr", "Zr", "Zr", "Ga", "N", "Zr", "Zr", "In", "Zr", "In", "Zr", "Zr", "Zr", "In", "Zr", "Zr", "Zr"], "cartesian_positions_angstrom": [[1.073, 2.455, -15.646], [4.119, 2.433, -15.69], [2.576, 5.091, -15.718], [5.764, 5.16, -15.271], [5.78, 1.445, -13.456], [7.366, 4.265, -12.583], [2.584, 1.498, -12.606], [4.172, 4.242, -12.482], [4.306, 0.669, -11.862], [5.798, 3.358, -11.653], [0.929, 0.637, -11.763], [2.543, 3.31, -11.546], [5.884, 1.59, -10.463], [2.481, 3.277, -9.5], [4.157, 2.309, -9.122], [7.194, 2.312, -8.796], [5.677, -0.31, -9.13], [4.026, 0.48, -8.577], [5.561, 3.159, -7.903], [0.73, 0.476, -7.909], [5.821, 5.202, -7.627], [-0.032, 0.055, -5.645], [1.622, 2.777, -5.197], [3.113, -0.043, -5.622], [4.814, 2.705, -5.642], [4.713, 0.88, -4.903], [6.386, 3.685, -4.852], [1.601, 0.927, -4.852], [3.231, 3.706, -4.91], [4.783, 0.92, -2.917], [6.377, 3.682, -2.917], [1.594, 0.92, -2.917], [3.188, 3.682, -2.917], [0.0, 0.0, -2.277], [1.594, 2.761, -2.277], [3.188, 0.0, -2.277], [4.783, 2.761, -2.277], [0.0, 0.0, -0.32], [1.594, 2.761, -0.32], [3.188, 0.0, -0.32], [4.783, 2.761, -0.32], [4.783, 0.92, 0.32], [6.377, 3.682, 0.32], [1.594, 0.92, 0.32], [3.188, 3.682, 0.32], [4.783, 0.92, 2.277], [6.377, 3.682, 2.277], [1.594, 0.92, 2.277], [3.188, 3.682, 2.277], [0.0, 0.0, 2.917], [1.594, 2.761, 2.917], [3.188, 0.0, 2.917], [4.783, 2.761, 2.917], [-0.003, -0.004, 4.876], [1.589, 2.759, 4.869], [3.187, -0.008, 4.868], [4.783, 2.758, 4.87], [4.774, 0.918, 5.504], [6.374, 3.677, 5.526], [1.597, 0.918, 5.499], [3.186, 3.671, 5.5], [3.182, 3.658, 7.449], [1.597, 0.913, 7.447], [4.76, 0.915, 7.457], [6.365, 3.671, 7.492], [3.181, 5.512, 8.012], [1.589, 2.745, 8.115], [3.175, -0.008, 8.132], [4.768, 2.748, 8.126], [6.364, -0.014, 9.928], [1.622, 2.727, 10.072], [4.733, 2.726, 10.095], [3.176, 0.028, 10.104], [4.835, 0.869, 10.709], [1.51, 0.878, 10.753], [3.169, 3.738, 10.726], [6.376, 3.652, 10.773], [4.783, 4.605, 12.483], [7.944, 4.61, 12.515], [6.377, 1.884, 12.525], [3.489, 1.663, 13.038], [1.789, 2.664, 13.578], [3.128, 3.694, 15.029], [1.582, 1.007, 15.043], [6.28, 3.8, 15.141], [4.904, 0.931, 15.246], [3.303, 5.555, 17.728], [4.9, 2.817, 17.733], [1.682, 2.815, 17.63], [6.48, 5.605, 17.698], [3.264, 1.925, 20.188], [7.993, 4.655, 20.273], [4.903, 4.668, 20.334], [6.446, 1.952, 20.33]]}}], "notes_on_the_results": {"notes": ["in cell 1 one or more of the contact's atoms have at least four N neighbours, as in their nitride, which the mixed layer's thickness can miss; the barrier is that of this reacted interface", "in cell 1 the two interfaces together hold much more N than the semiconductor's formula gives, as the search could add and remove atoms; a real contact with less N to draw on could have another barrier", "at electron barriers under 0.29 eV the Fermi level is inside r²SCAN's own conduction band, whose electrons may hold the barrier up", "a negative interface energy may mean that the two crystals gain by reacting, or may come from where a free chemical potential was put in its range. The barrier is that of the arrangements found, and another search could give a different one", "the search could add or remove atoms at the chemical potentials given, as if from a reservoir, and the interface energy includes what that gained; had the two crystals been their only source, with pure elements left over, the same cells would give 0.71 J/m², or less if those elements reacted in turn"]}, "run_times": ["structure search with the learned potential PET-MAD (94 atoms): 477 s on 16 vCPUs (AMD EPYC).", "r²SCAN relaxation in our DFT code (94 atoms): 95 s on 16 vCPUs (AMD EPYC).", "r²SCAN single point in our DFT code (94 atoms): 452 s on 16 vCPUs (AMD EPYC)."]}